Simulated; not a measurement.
{"formula": "Ag2CuNiO4", "space_group": "P2/m", "property": "band gap", "method": {"name": "HSE06, without phonons or spin–orbit coupling", "program": "dft", "known_error": "In our tests HSE06 and r²SCAN disagreed on which magnets are half-metals, as on Co₂MnSi and Co₂FeSi, and we have no test of one spin's gap against measurement."}, "notes": ["HSE06 exaggerates a metal's splitting of the spins, and can make a half-metal of one that really has no such gap, or no moments.", "The calculation keeps the crystal's symmetry, so it could miss a gap that needs orbitals or charges to order, or atoms to pair.", "The remaining notes are on the crystal's structure and ground state.", "r²SCAN binds monovalent Cu in oxides too weakly against divalent Cu and the metal, by about 0.1 eV for each Cu atom in our test against measurement. So it makes Cu₂O unstable against CuO and Cu, though the real one is stable.", "r²SCAN+U can choose the wrong magnetic order, or give one to a crystal that really has none."], "caution": "The crystal's structure or ground state is in some doubt; see the notes after the results.", "values": {"band_gap_eV": 0.0, "gap_of_one_spin_eV": 2.86, "sizes_of_the_largest_moments_within_atomic_spheres_μB": {"Ni": 1.2, "Cu": 1.06, "O": 0.36}}, "structure": {"cell": {"a": 5.134, "b": 2.954, "c": 6.346, "beta": 105.41}, "sites": [["Ag", "1a", 0, 0, 0], ["Ag", "1e", 0.5, 0.5, 0], ["Cu", "1f", 0, 0.5, 0.5], ["Ni", "1g", 0.5, 0, 0.5], ["O", "2m", 0.1159, 0, 0.3364], ["O", "2n", 0.3886, 0.5, 0.6631]], "relaxed_in": "r²SCAN+U (U = 2.4 eV on Ni)", "starting_structure": "a calculated one, made by putting other elements into a structure from the Materials Project or the Crystallography Open Database and relaxing it with the learned potential PET-OMat"}, "ground_state": {"method": "r²SCAN+U", "program": "dft", "energy_above_hull_meV_per_atom": 2, "band_gap_eV": 0.0, "magnetic_order": "ferrimagnetic"}, "notes_on_the_results": {"notes": ["It is a half-metal in HSE06: the majority spin has a gap of 2.86 eV, with the Fermi level about 0.6 eV above the gap's lower edge.", "In r²SCAN+U it isn't a half-metal.", "The remaining notes are on the crystal's structure and ground state.", "The crystal comes out as a metal with its U, which suits insulators: a U favours moments, and an order of charges or orbitals that would open a gap can be missed."]}, "run_times": {"this_property": ["HSE06 single point with band energies, 2 runs (8 atoms, 144 k-points, bands at 9 k-points, spin-polarised): 46 to 50 s each on 16 vCPUs (AMD EPYC).", "PBEsol+U single point, 6 runs (8 atoms, 30 k-points, spin-polarised): 6 to 10 s each on 4 vCPUs (AMD EPYC), summing to 43 s.", "PBEsol+U search for the lowest filling of the orbitals (8 atoms, 30 k-points, spin-polarised, light settings): 20 s on 4 vCPUs (AMD EPYC).", "Together these used 30 vCPU-minutes."]}}